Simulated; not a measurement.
{"material": "amorphous SiO₂/largely crystalline HfO₂ with an oxide layer of 75% Pb and 25% Ce", "family": "dipole layers between amorphous silica and largely crystalline hafnia", "design": {"dopant": "Pb", "codopant": "Ce", "share": 25}, "added_cations_1e14_per_cm2": {"Ce": 1.81, "Pb": 5.44}, "method": "Learned potentials made this structure. NEP89 quenched the two films, and PET-MAD relaxed them, and then, with every mass set to 25 u, melted the middle of the stack at 5000 K, held it at 3200 K for 4.5 ps, cooled it to 1400 K in 9 ps and then to 100 K, and relaxed it. r²SCAN at 500 eV (PAW, Γ point, dipole correction) then relaxed it for up to 12 steps, towards 0.12 eV/Å. Atoms tagged 0 stayed where the potentials put them, and those tagged 2 moved as one body. The undoped stacks' and crystalline oxides' values were calculated beforehand in the DFT code, with the same PAW files. A threshold shift is the vacuum step of a blank, which is the same stack with a layer of HfO₂, less this stack's.", "check_against_measurements": "This method missed its check: for six elements, differences between mean shifts were 0.32 V off, where 0.25 was allowed and predicting no change gives 0.44. That supports a large change's direction, and not its size. The other quantities are unchecked. No measured shift was compared for Ce. No measured shift was compared for Pb.", "limits": "There is no silicon channel, gate metal or fixed charge, and the layer was put at the interface by hand. The potentials have no explicit long-range electrostatics. PET-MAD's energies favour large dipoles more than r²SCAN's do, so it probably exaggerates differences between layers. The slab's free faces can set its gap. The melt's height is fixed by an assumed volume for each oxide, which the added thickness mostly repeats.", "note": "This is one small glass. Its step scatters from glass to glass by 0.6 to 1.2 V, depending on the layer, so only the mean of many is a prediction. A state's shares are as the DFT code divides it among the atoms, and another division would give other shares.", "zero_of_the_shifts": "The blank only adds HfO₂ to HfO₂, which should shift nothing, yet its vacuum step lies 0.26 ± 0.05 V from that of the stack with no layer, for an unknown cause. So the zero of these shifts is unsure by about that much, and those from the blank were mostly more negative than the measured ones.", "threshold_shift_of_all_cells_V": {"mean": -0.707, "standard_error": 0.065, "cells": 122, "mean_from_the_stack_with_no_layer": -0.448}, "r2SCAN": {"vacuum_step_hafnia_less_silica_eV": -1.266, "slab_gap_eV": 0.867, "highest_filled_state_shares": {"Si": 0.05, "O": 0.84, "Hf": 0.0, "Pb": 0.11, "Ce": 0.0}, "lowest_empty_state_shares": {"Si": 0.0, "O": 0.03, "Hf": 0.0, "Pb": 0.0, "Ce": 0.96}, "threshold_shift_V": -0.518, "largest_force_left_eV_per_angstrom": 0.295, "dopants": {"Ce": {"effective_coordination_number": 3.76, "oxygen_bond_angstrom": 2.176, "share_of_its_oxygens_on_Si": 0.38, "share_of_its_oxygens_on_Hf": 0.62}, "Pb": {"effective_coordination_number": 3.65, "oxygen_bond_angstrom": 2.371, "share_of_its_oxygens_on_Si": 0.48, "share_of_its_oxygens_on_Hf": 0.57}}, "Si_O_Si_bridges": 41, "oxygens_on_one_Si": 14, "O_O_bonds": 0}, "structure_from_the_learned_potentials": {"cell_angstrom": [10.5, 10.5, 30.0], "elements": "Si Si Si O O Si O Si O O O O O Si O Si O Si O O O Si O O Si O O O O O Si Si Si O Si Si O Si O O O O Si O Si O O O O O Si Si O O O Si Si O O O Si O O Si O O O O O O O O O O Hf O Hf Hf Hf O O Hf O O O O O O Hf Hf O Hf Hf O O Hf Hf O O Hf Hf Hf O O O Hf O Hf O Hf Hf O O O O O Hf O O Hf O O O O O O O O O O Hf O O O O O Hf O O Hf O O O Hf Pb Pb O O Ce Pb O Pb O O O Ce O O O Pb O Pb", "tags": "011111111000010101011101111100100011001111100111110000000001000010010111211122221121122112212122121221212111221211121122111121211211222121222221111111111111111111", "positions_angstrom": [[6.223, 4.49, 6.782], [6.022, 4.158, 9.908], [8.439, 2.705, 10.986], [3.12, 5.092, 14.314], [4.312, 6.593, 16.855], [1.258, 5.492, 11.267], [1.01, 4.91, 9.752], [10.439, 7.846, 12.525], [10.468, 6.435, 11.641], [4.187, 0.811, 6.131], [7.568, 8.087, 6.233], [6.368, 3.982, 8.31], [7.666, 4.291, 6.034], [3.46, 7.661, 11.666], [9.73, 7.758, 7.714], [2.133, 3.854, 13.871], [4.166, 2.169, 8.326], [4.979, 8.88, 13.871], [9.373, 4.705, 7.968], [8.709, 2.665, 12.598], [2.042, 0.298, 18.789], [0.781, 10.202, 19.604], [4.89, 8.663, 6.586], [0.919, 8.612, 19.993], [7.333, 7.638, 12.632], [5.681, 5.728, 10.026], [7.343, 7.553, 11.03], [6.592, 10.013, 10.998], [3.679, 10.112, 8.425], [10.27, 10.38, 7.442], [7.385, 0.018, 9.648], [9.988, 9.17, 8.456], [6.169, 7.696, 7.042], [6.127, 0.39, 8.607], [6.048, 7.257, 10.092], [5.512, 0.403, 11.854], [9.416, 6.224, 5.685], [9.2, 7.764, 6.18], [9.8, 3.235, 10.294], [1.264, 4.389, 12.493], [4.08, 7.666, 13.221], [10.494, 9.117, 11.541], [1.27, 9.666, 10.617], [8.571, 9.499, 9.133], [10.389, 3.931, 8.981], [4.741, 7.946, 10.736], [8.069, 1.398, 10.133], [7.432, 3.962, 10.765], [2.496, 8.88, 11.346], [8.884, 7.8, 13.118], [9.216, 4.729, 6.338], [3.746, 9.859, 6.805], [6.428, 7.874, 8.666], [5.076, 3.48, 6.176], [2.205, 9.547, 6.264], [0.645, 10.102, 6.109], [0.906, 2.618, 6.439], [0.977, 9.071, 9.076], [0.717, 1.18, 5.637], [4.918, 3.278, 10.562], [3.995, 2.358, 6.705], [5.842, 6.102, 6.744], [2.51, 2.918, 6.313], [4.596, 0.791, 9.088], [4.392, 0.762, 10.695], [0.59, 2.769, 8.059], [10.373, 3.712, 5.762], [1.421, 0.722, 10.637], [10.183, 8.895, 5.414], [6.768, 6.219, 13.132], [4.548, 10.212, 13.021], [2.675, 6.279, 11.337], [9.701, 4.688, 22.764], [6.004, 9.022, 18.896], [4.385, 5.199, 18.498], [7.944, 2.594, 16.342], [0.952, 0.553, 23.057], [6.201, 8.462, 24.154], [2.697, 3.215, 24.156], [6.201, 9.936, 22.765], [4.274, 8.55, 20.633], [9.78, 2.192, 20.436], [6.2, 1.963, 22.572], [0.699, 0.643, 20.926], [2.578, 6.157, 18.895], [4.449, 1.919, 24.529], [0.951, 1.924, 24.53], [6.916, 1.312, 18.653], [6.445, 2.171, 20.492], [9.701, 3.217, 24.157], [2.702, 9.938, 22.771], [9.626, 7.168, 20.487], [6.198, 3.214, 24.156], [8.16, 8.526, 20.204], [0.951, 7.172, 24.53], [9.704, 8.466, 24.158], [2.744, 7.383, 20.505], [2.701, 1.966, 22.571], [4.616, 1.168, 20.691], [4.451, 0.552, 23.056], [4.448, 5.8, 23.05], [7.802, 10.022, 18.911], [6.204, 7.212, 22.567], [4.451, 6.005, 20.754], [7.947, 1.919, 24.528], [5.813, 7.996, 17.078], [1.095, 3.674, 15.1], [3.41, 1.702, 19.207], [7.952, 7.169, 24.523], [0.95, 5.805, 23.054], [6.041, 7.571, 20.425], [0.947, 4.366, 24.583], [5.158, 4.186, 16.781], [0.716, 3.458, 20.897], [7.951, 6.101, 20.888], [4.449, 4.36, 24.578], [6.067, 2.416, 17.15], [0.981, 6.126, 20.97], [9.707, 1.968, 22.573], [2.702, 8.464, 24.156], [9.638, 5.577, 14.809], [5.478, 3.435, 19.18], [10.233, 3.208, 18.567], [7.671, 9.224, 17.055], [7.949, 4.361, 24.579], [6.047, 6.471, 18.71], [9.703, 9.938, 22.77], [8.113, 3.348, 20.432], [2.8, 3.615, 18.854], [6.2, 4.686, 22.764], [1.07, 4.643, 19.413], [6.976, 3.984, 14.324], [4.452, 7.167, 24.523], [2.7, 7.215, 22.57], [9.712, 7.218, 22.57], [4.31, 1.4, 17.533], [7.95, 5.8, 23.052], [9.861, 0.11, 18.852], [2.698, 4.688, 22.768], [7.951, 0.55, 23.057], [4.453, 9.609, 24.581], [7.949, 9.61, 24.582], [0.953, 9.614, 24.586], [7.384, 1.947, 14.233], [9.185, 9.114, 15.445], [2.697, 2.584, 10.958], [4.839, 9.026, 15.458], [5.686, 1.581, 15.322], [8.665, 4.936, 13.292], [1.274, 6.276, 15.463], [6.283, 1.551, 12.603], [3.565, 0.988, 15.178], [6.554, 8.785, 13.454], [0.95, 7.764, 13.748], [7.975, 0.761, 20.883], [5.348, 5.477, 14.977], [8.692, 0.538, 14.664], [10.002, 5.99, 18.894], [2.952, 2.533, 13.428], [10.182, 2.174, 16.466], [6.761, 6.794, 15.852], [8.084, 4.794, 18.623]]}, "structure_after_r2SCAN": {"cell_angstrom": [10.5, 10.5, 30.0], "elements": "Si Si Si O O Si O Si O O O O O Si O Si O Si O O O Si O O Si O O O O O Si Si Si O Si Si O Si O O O O Si O Si O O O O O Si Si O O O Si Si O O O Si O O Si O O O O O O O O O O Hf O Hf Hf Hf O O Hf O O O O O O Hf Hf O Hf Hf O O Hf Hf O O Hf Hf Hf O O O Hf O Hf O Hf Hf O O O O O Hf O O Hf O O O O O O O O O O Hf O O O O O Hf O O Hf O O O Hf Pb Pb O O Ce Pb O Pb O O O Ce O O O Pb O Pb", "tags": "011111111000010101011101111100100011001111100111110000000001000010010111211122221121122112212122121221212111221211121122111121211211222121222221111111111111111111", "positions_angstrom": [[6.223, 4.49, 6.782], [6.004, 4.147, 9.898], [8.428, 2.718, 10.984], [2.564, 5.035, 14.507], [4.054, 6.418, 16.534], [1.193, 5.566, 11.19], [0.981, 4.948, 9.697], [10.495, 8.021, 12.449], [10.56, 6.686, 11.48], [4.187, 0.811, 6.131], [7.568, 8.087, 6.233], [6.368, 3.982, 8.31], [7.666, 4.291, 6.034], [3.448, 7.566, 11.567], [9.73, 7.758, 7.714], [1.668, 3.845, 13.837], [4.166, 2.169, 8.326], [4.971, 8.687, 13.754], [9.373, 4.705, 7.968], [8.664, 2.63, 12.598], [1.698, 0.174, 18.449], [0.434, 10.048, 19.245], [4.89, 8.663, 6.586], [0.602, 8.468, 19.649], [7.464, 7.446, 12.606], [5.638, 5.713, 10.02], [7.354, 7.471, 11.012], [6.603, 9.939, 10.96], [3.679, 10.112, 8.425], [10.27, 10.38, 7.442], [7.393, 0.016, 9.639], [9.988, 9.17, 8.456], [6.169, 7.696, 7.042], [6.127, 0.39, 8.607], [6.058, 7.23, 10.076], [5.499, 0.309, 11.777], [9.416, 6.224, 5.685], [9.2, 7.764, 6.18], [9.803, 3.238, 10.299], [0.978, 4.492, 12.426], [4.067, 7.463, 13.122], [10.515, 9.341, 11.525], [1.326, 9.707, 10.572], [8.571, 9.499, 9.133], [10.389, 3.931, 8.981], [4.734, 7.932, 10.68], [8.076, 1.38, 10.157], [7.401, 3.922, 10.712], [2.458, 8.774, 11.295], [8.963, 7.9, 13.07], [9.216, 4.729, 6.338], [3.746, 9.859, 6.805], [6.428, 7.874, 8.666], [5.076, 3.48, 6.176], [2.205, 9.547, 6.264], [0.645, 10.102, 6.109], [0.906, 2.618, 6.439], [0.977, 9.071, 9.076], [0.717, 1.18, 5.637], [4.869, 3.301, 10.567], [3.995, 2.358, 6.705], [5.842, 6.102, 6.744], [2.51, 2.918, 6.313], [4.596, 0.791, 9.088], [4.383, 0.754, 10.679], [0.59, 2.769, 8.059], [10.373, 3.712, 5.762], [1.636, 0.737, 10.555], [10.183, 8.895, 5.414], [7.123, 5.965, 13.094], [4.585, 10.024, 12.905], [2.705, 6.154, 11.275], [9.34, 4.534, 22.432], [5.683, 8.822, 18.613], [4.053, 5.032, 18.198], [7.766, 2.29, 16.294], [0.591, 0.399, 22.725], [5.84, 8.308, 23.822], [2.336, 3.061, 23.824], [5.84, 9.781, 22.433], [3.941, 8.363, 20.336], [9.438, 2.107, 20.151], [5.839, 1.809, 22.239], [0.291, 0.492, 20.56], [2.242, 6.021, 18.535], [4.088, 1.764, 24.197], [0.59, 1.769, 24.197], [6.432, 1.036, 18.379], [6.077, 1.992, 20.174], [9.34, 3.063, 23.824], [2.341, 9.784, 22.438], [9.262, 6.996, 20.171], [5.837, 3.06, 23.824], [7.817, 8.373, 19.946], [0.59, 7.017, 24.198], [9.343, 8.312, 23.826], [2.387, 7.245, 20.17], [2.34, 1.812, 22.239], [4.237, 1.005, 20.372], [4.089, 0.398, 22.724], [4.087, 5.646, 22.718], [7.479, 9.84, 18.636], [5.843, 7.058, 22.235], [4.091, 5.824, 20.41], [7.586, 1.765, 24.195], [5.609, 7.774, 16.853], [0.326, 3.455, 14.675], [3.079, 1.576, 18.867], [7.591, 7.015, 24.191], [0.589, 5.651, 22.721], [5.706, 7.376, 20.13], [0.586, 4.212, 24.251], [4.906, 4.017, 16.482], [0.368, 3.36, 20.611], [7.603, 5.943, 20.582], [4.088, 4.206, 24.245], [5.771, 2.217, 16.875], [0.637, 5.989, 20.636], [9.346, 1.814, 22.241], [2.34, 8.31, 23.824], [9.745, 5.94, 15.08], [5.067, 3.219, 18.868], [9.918, 3.055, 18.282], [7.425, 8.942, 16.812], [7.588, 4.207, 24.247], [5.752, 6.25, 18.431], [9.342, 9.784, 22.437], [7.73, 3.194, 20.034], [2.44, 3.471, 18.509], [5.839, 4.531, 22.432], [0.733, 4.507, 19.092], [7.024, 3.847, 14.423], [4.091, 7.013, 24.191], [2.338, 7.061, 22.237], [9.35, 7.063, 22.238], [3.923, 1.3, 17.153], [7.588, 5.646, 22.72], [9.533, -0.151, 18.417], [2.336, 4.534, 22.436], [7.589, 0.396, 22.724], [4.092, 9.454, 24.249], [7.588, 9.456, 24.25], [0.592, 9.46, 24.254], [7.325, 1.814, 14.115], [9.148, 8.952, 15.399], [2.677, 2.681, 10.907], [4.704, 8.859, 15.316], [5.504, 1.427, 15.055], [8.996, 4.779, 13.738], [1.517, 6.761, 15.532], [6.208, 1.509, 12.497], [3.336, 0.812, 14.857], [6.538, 8.485, 13.441], [1.019, 7.967, 13.661], [7.64, 0.613, 20.548], [5.28, 5.219, 14.711], [8.592, 0.376, 14.557], [9.65, 5.824, 18.574], [2.658, 2.623, 13.45], [9.991, 1.779, 16.313], [6.567, 6.462, 15.692], [7.809, 4.584, 18.16]]}, "run_times": ["melt and quench of 2 cells with the learned potential PET-MAD, 64 runs (162 atoms): 2,190 to 7,304 s each on 4 vCPUs (AMD EPYC, Intel Xeon).", "r²SCAN relaxation, 128 runs (162 atoms): 320 to 14,587 s each on 16 vCPUs (AMD EPYC, Intel Xeon).", "HSE06 single point, 3 runs (162 atoms): 591 to 923 s each on 16 vCPUs (AMD EPYC)."]}